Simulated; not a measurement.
{"formula": "CaFeV(P2O7)2", "space_group": "P1", "property": "surface energy and band edges", "of": {"face": "(1 0 0)", "terminations": ["O, with 2 O at 0.89 Å beneath it as cut", "O, with 2 O at 1.00 Å beneath it as cut"]}, "method": {"name": "r²SCAN+U (U = 2.5 eV on Fe and 1 eV on V) on a slab", "program": "dft"}, "notes": ["The cut isn't flat, but goes round some atoms.", "The slab's two sides differ, so its energy and stress are their means, and any pair of numbers is in the order of the terminations.", "In the slab's middle, the orbitals that have a U started from the crystal's own filling. Near its faces they went on from a thinner slab's, which had started from that too. The free atoms were slightly shaken. The outer ions' other fillings weren't searched, and one may lie lower.", "The slab is bare and stoichiometric. A learned potential (PET-OMat) chose its cut and starting positions, from which r²SCAN+U relaxed it, with its middle held.", "The remaining notes are on the crystal's structure and ground state.", "In our tests on oxides, the gap in r²SCAN with a U missed measured ones by 0.5 eV on average, and was about as often too wide as too narrow.", "r²SCAN+U can choose the wrong magnetic order, or give one to a crystal that really has none."], "caution": "Some of these results are doubtful; see the notes after them.", "structure": {"cell": {"a": 4.842, "b": 7.149, "c": 7.947, "alpha": 89.17, "beta": 88.82, "gamma": 73.11}, "sites": [["Ca", "1a", -0.0103, -0.0062, 0.0139], ["Fe", "1a", 0.012, 0.0052, 0.5646], ["V", "1a", 0.5688, 0.4749, 0.0732], ["P", "1a", 0.025, 0.6168, 0.8318], ["P", "1a", 0.1817, 0.2548, 0.2743], ["P", "1a", 0.4067, 0.2294, 0.7636], ["P", "1a", 0.5721, 0.8573, 0.3305], ["O", "1a", 0.0679, 0.2372, 0.4486], ["O", "1a", 0.1903, 0.6453, 0.9895], ["O", "1a", 0.1914, 0.1093, 0.7774], ["O", "1a", 0.235, 0.4529, 0.7198], ["O", "1a", 0.3642, 0.0345, 0.2143], ["O", "1a", 0.3749, 0.3855, 0.2626], ["O", "1a", 0.4009, 0.8448, 0.4887], ["O", "1a", 0.5454, 0.231, 0.9355], ["O", "1a", 0.6236, 0.1678, 0.6238], ["O", "1a", 0.6334, 0.6902, 0.2104], ["O", "1a", 0.7598, 0.5554, 0.8751], ["O", "1a", 0.8453, 0.9192, 0.3553], ["O", "1a", 0.9497, 0.293, 0.1392], ["O", "1a", 0.9527, 0.8107, 0.738]], "relaxed_in": "r²SCAN+U (U = 2.5 eV on Fe and 1 eV on V)", "starting_structure": "a calculated one from the Alexandria database", "slab": {"atoms": 105, "thickness_A": 23.2, "surface_cell": {"a": 7.15, "b": 7.95, "gamma": 89.2}}}, "values": {"mean_surface_energy_J_per_m2": null, "ionisation_energy_eV": null, "electron_affinity_eV": null}, "ground_state": {"method": "r²SCAN+U", "program": "dft", "energy_above_hull_meV_per_atom": 18, "magnetic_order": "ferrimagnetic", "kind_of_order_is_decided_in_this_method": false}, "notes_on_the_results": {"notes": ["Those differ slightly, which adds to the error of any difference between the runs, and can by itself fail a check.", "The slab, or the cell that it's set against, may not have kept the crystal's state of spins and orbitals, since the slab has under a quarter of that cell's gap. So its figures are unreliable, and none is given as a value.", "The cut breaks 3.5 Ca–O (2.41 to 2.87 Å), 3.5 Fe–O (1.95 to 2.04 Å) and 3.5 V–O (1.97 to 2.00 Å) bonds per nm², for the two new faces together.", "The remaining notes are on the crystal's structure and ground state.", "The magnetic order is undecided, since the lowest states are too close to rank with confidence."], "on_the_method": {"known_error": "None applies, since it gives no value."}}, "run_times": {"this_property": ["The learned potential PET-OMat, first guess at the structure, which DFT may not use (21 atoms): 17 s on 4 vCPUs (AMD EPYC).", "The learned potential PET-OMat, screening and relaxations of candidate slabs, 5 runs (at most 96 atoms): from 1.9 min (1 face) to 11 min (14 faces) on 16 vCPUs, summing to 24 min.", "r²SCAN+U single point, 2 runs (spin-polarised, cell with vacuum): 7.0 min (63 atoms, 10 k-points) and 40 min (126 atoms, 9 k-points) on 16 vCPUs (AMD EPYC).", "r²SCAN+U single point, 2 runs (84 atoms, spin-polarised, cell with vacuum): 52 min (10 k-points) and 2.2 h (72 k-points) on 32 vCPUs (Intel Xeon).", "r²SCAN+U single point, 18 runs (spin-polarised): from 16 s (21 atoms, 50 k-points) to 35 min (63 atoms, 84 k-points, cell with vacuum) on 16 vCPUs, summing to 2.6 h.", "r²SCAN+U single point (126 atoms, 48 k-points, spin-polarised, cell with vacuum): 25 min on 32 vCPUs (AMD EPYC).", "r²SCAN+U single point, with its SCF unconverged, 2 runs (spin-polarised, cell with vacuum): 21 min (84 atoms, 10 k-points) and 48 min (126 atoms, 9 k-points) on 16 vCPUs (AMD EPYC).", "r²SCAN+U single point, with its SCF unconverged (84 atoms, 72 k-points, spin-polarised, cell with vacuum): 1.9 h on 32 vCPUs (Intel Xeon).", "r²SCAN+U single point, out of memory, 2 runs (spin-polarised, cell with vacuum): 8 s (126 atoms, 9 k-points) and 21 s (84 atoms, 72 k-points) on 32 vCPUs.", "r²SCAN+U relaxation in a fixed cell, 8 runs (spin-polarised): from 29 s (21 atoms, 54 k-points, 6 steps) to 33 min (105 atoms, 30 k-points, cell with vacuum, 10 steps) on 16 vCPUs, summing to 66 min.", "r²SCAN+U single point with band energies, 2 runs (spin-polarised): 16 s (21 atoms, 32 k-points, bands at 1 k-point) and 30 min (105 atoms, 56 k-points, bands at 20 k-points, cell with vacuum) on 16 vCPUs.", "HSE06 single point with band energies (21 atoms, 32 k-points, bands at 4 k-points, spin-polarised): 1.8 min on 16 vCPUs (AMD EPYC).", "Together these used 279 vCPU-hours.", "These runs were for 5 cuts of its faces together."]}}